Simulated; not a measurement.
{"property": "how strain changes a hop's barrier", "host": "polar orthorhombic HfO2", "formula": "HfO2", "defect": "an interstitial In", "symbol": "In_i", "method": "Plane-wave PAW DFT, in a supercell of 144 sites with one k-point away from Γ, Gaussian smearing of 0.01 eV and no symmetry, at 0 K and without vibrations, dispersion or spin–orbit coupling. The starts are the lowest form and the highest saddle of the lowest path for long-range travel that a search with elastic bands had found in r²SCAN, without strain and with an older build. r²SCAN relaxed the atoms to 0.005 eV/Å without strain, and to 0.01 at each strain of the series. The saddle, to twice those forces, came from a minimum-mode search that tested its curvature and order once but not its ends, and was mostly followed by relaxations across that mode and our own Newton steps along it. HSE06 and PBEsol each moved the atoms again, without strain. Each method has its own lattice and elastic constants, and its cutoff's middle is 570 eV in r²SCAN, 510 eV in HSE06 and 510 eV in PBEsol. Each relaxed cell was searched for lower electronic states. A strained one starts from the unstrained structure and magnetic order, so another form may come lower under strain. Dipoles come from the stress less the perfect supercell's, averaged over the defect's own symmetry. Charged formation energies have Kumagai and Oba's correction, with r²SCAN's static permittivity and its slope in the strain. Their dipoles take the band edge's own slope, in place of the program's estimated offset. A barrier is a plain difference of energies.", "known_error": "This kind missed its check against measurements. The main methods missed five measured migration volumes, all small, by 93% of their mean size on average. Only one was in a host with a gap, germanium, where r²SCAN has the right sign but over twice the size. No saddle's anisotropy was checked. A migration volume can depend on the supercell's size, mostly in oxides and Ge. In r²SCAN a larger supercell changed 13 of 77 migration volumes by over 10% and 0.5 Å³, with a median of 19% among those. Ten of them were among the 32 in oxides, and two among the five in Ge.", "definitions": "Strain and stress are positive in tension. The conventional cell's a lies along x and its b in the plane of x and y, and tensors are listed as xx, yy, zz, yz, xz and xy. The elastic dipole is minus the formation energy's slope in the strain, with the atoms' chemical potentials fixed. The relaxation volume is that energy's slope in the pressure, where 1 Å³ is 6.24 meV/GPa. It's the crystal's change of volume at a fixed number of sites. An atom's listed neighbours are only its nearest, and may leave out bonds that are over about a tenth longer. A charged defect's values depend on where its electrons go, and have the Fermi level tied to the valence band's top unless they name the conduction band. Where a strain splits either edge, dipoles and slopes take its mean. The barrier is the saddle's energy over the lowest form's, which needn't lie beside it, and leaves out the defect's formation. The migration dipole is the saddle's less the mean over the lowest form's orientations, and a positive migration volume means that pressure raises the barrier. Under biaxial strain the crystal is a film on the named plane with a free face, and under uniaxial stress a bar along the named direction with free sides, both by linear elasticity.", "notes": ["Another saddle on the path lay within 0.15 eV of this one, and could become the highest under strain.", "This charge needn't be the stable one at a given Fermi level.", "The series changes the barrier by more than the margin at which the search met another form and another path's top. No such rival was strained, so at the larger strains this needn't be the barrier to travel.", "Without strain, one such path runs only along one line, or any equivalent one, and the search found none as low that spreads further.", "At a biaxial strain of +2% in r²SCAN, the lowest form may have changed its form, as an atom moved 0.71 Å and its energy is 105 meV lower than the stresses account for."], "host_crystal": {"space_group": "Pca2_1", "a_b_c_Å": {"r²SCAN": [5.246, 5.03, 5.059], "HSE06": [5.245, 5.034, 5.061], "PBEsol": [5.228, 5.018, 5.042]}, "volume_per_atom_Å3": {"r²SCAN": 11.12, "HSE06": 11.14, "PBEsol": 11.02}, "bulk_modulus_GPa": {"r²SCAN": 223, "HSE06": 222, "PBEsol": 222}, "elastic_constants_in_r²SCAN_GPa": {"C11": 391, "C12": 149, "C13": 112, "C22": 419, "C23": 134, "C33": 411, "C44": 98, "C55": 94, "C66": 138}, "band_gap_eV": {"r²SCAN": 4.94, "HSE06": 6.09, "PBEsol": 4.34}, "gap_under_pressure_meV_per_GPa": {"r²SCAN": 11.1, "HSE06": 8.8, "PBEsol": 11.4}}, "lowest_form": {"charge": 1, "net_spin_μB": 0, "structure_in_r²SCAN": {"point_group_within_0.1_Å": "1", "in_words": "One In lies between the sites, with 5 O at 2.12 to 2.43 Å and 6 Hf at 2.66 to 2.91 Å. One O lies between the sites, with 1 In at 2.12 Å, 2 Hf at 2.17 Å, 1 Hf at 2.36 Å and 3 O at 2.41 to 2.52 Å. A site of O, which in the perfect crystal has 3 neighbours at a mean 2.10 Å, is empty, with 3 Hf at 2.32 to 2.38 Å from its middle. The host's other largest moves are Hf by 0.42 Å.", "nearest_atoms_Å": ["O 0.30 0.62 -0.75", "In -0.58 -0.59 0.74", "O -1.61 -1.92 -0.60", "Hf -0.52 2.07 0.65", "Hf -0.19 -1.00 -2.11", "O -2.27 0.68 0.14", "Hf 2.16 -1.10 0.84", "O -1.93 -2.06 1.94", "Hf 2.23 1.56 -1.72", "O 1.06 2.90 -0.54", "O -1.05 0.77 2.70", "O 1.53 -0.05 -2.76", "O -1.26 0.59 -2.73", "Hf -0.14 -1.03 3.35", "Hf -3.42 -1.04 0.72", "Hf -0.58 -3.48 0.76"]}, "Bader_charges_and_volumes_in_r²SCAN": "In +0.87 e and 13.3 Å³; O -1.33 e and 11.0 Å³; the perfect host's Hf +2.74 e and 9.8 Å³; the perfect host's O -1.37 e and 11.8 Å³", "elastic_dipole_eV": {"r²SCAN": [25.5, 27.9, 30.5, 1.1, 5.5, -4.6], "HSE06": [26.2, 28.3, 30.2, 1.1, 5.6, -4.4], "PBEsol": [24.2, 26.5, 28.7, 1.1, 5.2, -4.5]}, "relaxation_volume_Å3": {"r²SCAN": 20.1, "HSE06": 20.4, "PBEsol": 19.2}, "relaxation_volume_with_the_Fermi_level_at_the_conduction_band_Å3": {"r²SCAN": 21.9, "HSE06": 21.8, "PBEsol": 21.0}}, "saddle": {"charge": 1, "net_spin_μB": 0, "structure_in_r²SCAN": {"point_group_within_0.1_Å": "1", "in_words": "One In lies between the sites, with 4 O at 2.02 to 2.30 Å, 1 Hf at 2.49 Å and 1 Hf at 2.69 Å. One O lies between the sites, with 3 Hf at 2.05 to 2.17 Å, 1 In at 2.13 Å and 2 O at 2.37 to 2.41 Å. A site of O, which in the perfect crystal has 4 neighbours at a mean 2.18 Å, is empty, with 1 Hf at 2.17 Å, 2 Hf at 2.36 to 2.48 Å and 1 Hf at 2.96 Å from its middle. The host's other largest moves are O by 0.90 Å, Hf by 0.75 Å, O by 0.49 Å and O by 0.36 Å.", "nearest_atoms_Å": ["In 0.14 0.99 0.58", "O -0.40 -0.81 -0.42", "O -1.65 1.92 0.43", "Hf -0.89 -1.82 1.30", "O 0.41 -0.18 2.36", "Hf -1.32 0.71 -1.67", "Hf 1.43 -1.56 -1.33", "O 1.27 2.91 1.14", "O -2.70 -0.25 -0.34", "O 1.00 -2.54 0.52", "Hf 2.50 1.03 1.36", "O 2.41 1.73 3.29"]}, "Bader_charges_and_volumes_in_r²SCAN": "In +0.96 e and 15.2 Å³; O -1.32 e and 10.3 Å³", "elastic_dipole_eV": {"r²SCAN": [43.5, 31.5, 29.0, 0.9, 6.9, 2.3], "HSE06": [43.7, 31.1, 29.4, 0.4, 6.8, 2.7], "PBEsol": [41.7, 30.4, 27.5, 1.4, 6.9, 2.4]}, "relaxation_volume_Å3": {"r²SCAN": 25.1, "HSE06": 25.5, "PBEsol": 23.9}, "relaxation_volume_with_the_Fermi_level_at_the_conduction_band_Å3": {"r²SCAN": 26.9, "HSE06": 26.9, "PBEsol": 25.8}}, "hop": {"largest_moves_between_its_ends": "In by (-1.1, -0.3, 1.7) Å and O by (0.0, 0.0, -0.9) Å", "barrier_eV": {"r²SCAN": 1.36, "HSE06": 1.42, "PBEsol": 1.37}, "migration_dipole_eV": {"r²SCAN": [18.0, 3.5, -1.4, 0.9, 6.9, 2.3], "HSE06": [17.5, 2.8, -0.8, 0.4, 6.8, 2.7], "PBEsol": [17.5, 3.9, -1.2, 1.4, 6.9, 2.4]}, "migration_volume_Å3": {"r²SCAN": 5.0, "HSE06": 5.1, "PBEsol": 4.8}, "slopes_of_the_barrier": {"meV_per_%_of_biaxial_strain": {"(0 0 1)": {"r²SCAN": -224, "HSE06": -207, "PBEsol": -222}}, "meV_per_%_of_strain_under_uniaxial_stress": {"[1 0 0]": {"r²SCAN": -172, "HSE06": -168, "PBEsol": -165}}}, "classical_rates_with_an_assumed_prefactor_of_1e13_per_s": {"at_400_°C": {"log10_of_hops_per_s": {"r²SCAN": 2.8, "HSE06": 2.4, "PBEsol": 2.7}, "factor_at_1_GPa_of_pressure": {"r²SCAN": 0.58, "HSE06": 0.58, "PBEsol": 0.6}, "range_of_the_methods_in_decades": 0.4}}}, "agreement_of_the_methods": "Each of the defect's volumes and slopes has 3 methods. Of the 7 that aren't close to zero, they agree on every sign, and their range is a median 6% of the largest size.", "series_in_r²SCAN": {"hydrostatic_pressure": {"volume_change_%": [-1.5, 0.0, 1.5], "pressure_GPa": [3.49, 0.0, -3.19], "lowest_form": {"mean_distance_from_In_to_its_4_nearest_O_Å": [2.185, 2.195, 2.206]}, "saddle": {"mean_distance_from_In_to_its_3_nearest_O_Å": [2.092, 2.102, 2.111]}, "barrier_eV": [1.473, 1.363, 1.266]}, "biaxial_strain_on_(0 0 1)": {"strain_%": [-2.0, -1.0, 0.0, 1.0, 2.0], "stress_GPa": [-10.48, -5.03, 0.0, 4.53, 8.4], "volume_change_per_unit_strain": 1.4, "lowest_form": {"mean_distance_from_In_to_its_4_nearest_O_Å": [2.185, 2.189, 2.195, 2.203, 2.243]}, "saddle": {"mean_distance_from_In_to_its_3_nearest_O_Å": [2.081, 2.091, 2.102, 2.115, 2.138]}, "barrier_eV": [1.881, 1.606, 1.363, 1.17, 1.264]}, "uniaxial_stress_along_[1 0 0]": {"strain_%": [-1.0, 0.0, 1.0], "stress_GPa": [-3.38, 0.0, 3.15], "volume_change_per_unit_strain": 0.52, "lowest_form": {"mean_distance_from_In_to_its_4_nearest_O_Å": [2.196, 2.195, 2.194]}, "saddle": {"mean_distance_from_In_to_its_3_nearest_O_Å": [2.099, 2.102, 2.104]}, "barrier_eV": [1.533, 1.363, 1.193]}}, "run_times": ["r²SCAN relaxation and search for lower states of the perfect supercell, in the DFT code (144 atoms): 171 s on 16 vCPUs (AMD EPYC).", "r²SCAN relaxation and search for lower states, in the DFT code, 2 runs (145 atoms): 187 to 245 s each on 16 vCPUs (AMD EPYC).", "r²SCAN relaxations and searches for lower states under strain of the perfect supercell, in the DFT code, 3 runs (144 atoms): 252 to 462 s each on 16 vCPUs (AMD EPYC).", "r²SCAN relaxations and searches for lower states under strain, in the DFT code (145 atoms): 2,542 s on 16 vCPUs (AMD EPYC).", "r²SCAN saddle search and search for lower states, in the DFT code (145 atoms): 1,581 s on 16 vCPUs (Intel Xeon).", "r²SCAN saddle searches and searches for lower states under strain, in the DFT code (145 atoms): 2,807 s on 16 vCPUs (AMD EPYC).", "HSE06 relaxation and search for lower states of the perfect supercell, in the DFT code (144 atoms): 43 s on one H200.", "HSE06 relaxation and search for lower states, in the DFT code (145 atoms): 44 s on one H200.", "HSE06 saddle search and search for lower states, in the DFT code (145 atoms): 72 s on one H200.", "PBEsol relaxation and search for lower states of the perfect supercell, in the DFT code (144 atoms): 105 s on 8 vCPUs (AMD EPYC).", "PBEsol relaxation and search for lower states, in the DFT code (145 atoms): 295 s on 8 vCPUs (AMD EPYC).", "PBEsol saddle search and search for lower states, in the DFT code (145 atoms): 518 s on 8 vCPUs (Intel Xeon)."]}